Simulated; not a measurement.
{"formula": "Ag3CuS2", "space_group": "I4_1/a", "property": "refractive index and optical absorption", "method": {"name": "r²SCAN by independent particles, moved to HSE06's gap, without excitons, local fields, phonons or spin–orbit coupling", "program": "dft", "known_error": "In our tests on 54 crystals with direct gaps over 1.2 eV, it missed the refractive index measured below the gap by 3% on average, while Abbe numbers were about a quarter too high, and absorption near the edge was often only half the measured."}, "notes": ["The onsets share the error of HSE06's gap. In our tests on 80 compounds of Cu or Ag, HSE06 missed the measured gap by 0.35 eV on average, and was usually too narrow.", "The remaining notes are on the crystal's structure and ground state.", "A crystal with this formula and space group has been made, but this one began from another, predicted structure, and needn't have the same arrangement of atoms.", "r²SCAN puts Cu's and Ag's filled d levels too high, so such a compound's gap is typically 0.6 to 1.1 eV too narrow, and can close."], "caution": "Some of these results are doubtful; see the notes after them.", "structure": {"origin_choice": 2, "cell": {"a": 9.191, "c": 10.926}, "sites": [["Ag", "8c", 0, 0, 0], ["Ag", "16f", 0.1423, 0.0042, 0.5754], ["Cu", "8e", 0, 0.25, 0.4725], ["S", "16f", 0.0145, 0.4845, 0.7775]], "relaxed_in": "r²SCAN", "starting_structure": "a calculated one from the Alexandria database"}, "values": {"refractive_index_at_long_wavelengths": 2.84, "electronic_permittivity": 8.06, "refractive_index_at_589_nm": 3.32, "refractive_index_at_589_nm_by_polarisation": {"across c": 3.39, "along c": 3.18}, "birefringence_at_long_wavelengths": 0.057, "birefringence_at_589_nm": 0.214, "abbe_number": null, "onset_of_direct_absorption_at_1_per_μm_eV": 2.13, "onset_above_band_gap_eV": 0.18, "onset_of_direct_absorption_at_10_per_μm_eV": 2.63, "direct_absorption_at_589_nm_per_μm": 0.62, "efficiency_of_an_ideal_solar_cell_0.5_μm_thick_by_direct_absorption_percent": 18.0}, "ground_state": {"method": "r²SCAN", "program": "dft", "energy_above_hull_meV_per_atom": 13, "magnetic_order": "none"}, "notes_on_the_results": {"notes": ["Every transition is moved up by 0.61 eV, which makes the least direct gap 1.96 eV, as in HSE06. That is also its band gap, to within 0.02 eV.", "The transition across r²SCAN's least direct gap, at Γ, is forbidden or nearly so: its Kane energy 2|p|²/m is under 0.01 eV. The first transition at that point whose mean Kane energy is 1 eV or more lies 0.65 eV higher.", "Some polarisation reaches 1 per μm at 2.11 eV, and at 2.30 eV all of them do, a spread of 0.19 eV. By axis, it is first reached at 2.11 eV across c and 2.30 eV along c.", "Up to 9 eV, the mean ε₂, smoothed by 0.1 eV, has a peak of 11 at 3.5 eV.", "Light of 589 nm lies above the direct gap, so the index there is the real part of a complex one, which we haven't tested and which can change fast with the wavelength. The mean index rises by 0.5008 from 656 to 486 nm, for an Abbe number of 4.6, which doesn't count, since the crystal absorbs at or near those wavelengths.", "Sunlight (AM1.5G) offers 15.8 mA/cm² above the band gap of 1.95 eV, of which a film 500 nm thick on a mirror, with no reflection at its front, absorbs 11.9. With only the radiative loss of a perfect absorber with that gap, a film's efficiency would be 18.0%."]}, "run_times": {"this_property": ["HSE06 single point with band energies (24 atoms, 45 k-points, bands at 6 k-points): 92 s on 32 vCPUs (Intel Xeon).", "r²SCAN single point with independent-particle optics (24 atoms, 45 k-points, 266 bands, k·p interpolation between the k-points): 4.2 min on 4 vCPUs (Intel Xeon).", "r²SCAN single point with independent-particle optics (24 atoms, 45 k-points, 1 k-point for the optics, 34 empty bands): 75 s on 4 vCPUs (Intel Xeon).", "Together these used 71 vCPU-minutes."]}}